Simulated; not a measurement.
{"formula": "Rb4AgAuP2", "space_group": "C2/m", "property": "refractive index and optical absorption", "method": {"name": "r²SCAN+rVV10 by independent particles, moved to HSE06's gap, without excitons, local fields, phonons or spin–orbit coupling", "program": "dft", "known_error": "In our tests on 54 crystals with direct gaps over 1.2 eV, it missed the refractive index measured below the gap by 3% on average, while Abbe numbers were about a quarter too high, and absorption near the edge was often only half the measured."}, "notes": ["If p, d or f levels of Au form a band edge, spin–orbit coupling mixes them, which can brighten a weak or forbidden transition, though not one that parity forbids, and can shrink the spread between polarisations.", "The onsets share the error of HSE06's gap. In our tests on 80 compounds of Cu or Ag, HSE06 missed the measured gap by 0.35 eV on average, and was usually too narrow.", "The remaining notes are on the crystal's structure and ground state.", "The gap in r²SCAN+rVV10 is typically 20 to 30% too narrow, by our tests."], "caution": "Some of these results are doubtful; see the notes after them.", "values": {"refractive_index_at_long_wavelengths": 2.52, "electronic_permittivity": 6.37, "refractive_index_at_589_nm": 3.14, "refractive_index_at_589_nm_by_polarisation": {"along b": 2.55, "at 21° from a": 3.16, "at 21° from c": 3.63}, "birefringence_at_long_wavelengths": 0.515, "birefringence_at_589_nm": 1.08, "abbe_number": null, "onset_of_direct_absorption_at_1_per_μm_eV": 2.12, "onset_above_band_gap_eV": 0.52, "onset_of_direct_absorption_at_10_per_μm_eV": 2.45, "direct_absorption_at_589_nm_per_μm": 0.61, "efficiency_of_an_ideal_solar_cell_0.5_μm_thick_by_direct_absorption_percent": 19.5}, "structure": {"cell": {"a": 7.737, "b": 10.207, "c": 6.114, "beta": 90.44}, "sites": [["Rb", "8j", 0.1426, 0.3294, 0.7475], ["Ag", "2a", 0, 0, 0], ["Au", "2c", 0, 0, 0.5], ["P", "4i", 0.2433, 0, 0.7479]], "relaxed_in": "r²SCAN+rVV10", "starting_structure": "a calculated one from the Open Quantum Materials Database"}, "ground_state": {"method": "r²SCAN+rVV10", "program": "dft", "energy_above_hull_meV_per_atom": 0, "magnetic_order": "none"}, "notes_on_the_results": {"notes": ["Every transition is moved up by 0.40 eV, which makes the least direct gap 1.61 eV, as in HSE06. That is also its band gap.", "The transition across r²SCAN+rVV10's least direct gap, at Γ, is weak: its Kane energy 2|p|²/m is 0.29 eV, as a mean over polarisations. The first transition at that point whose mean Kane energy is 1 eV or more lies 0.52 eV higher.", "Direct absorption that is under 1 per μm, but can still matter in a thick piece, begins at the least direct gap of 1.61 eV.", "Some polarisation reaches 1 per μm at 1.66 eV, and at 2.16 eV all of them do, a spread of 0.50 eV. The first polarisation lies along b and the last along a, 90° apart. In between, the strongest absorption falls back to 1.2 per μm, at 2.10 eV.", "Up to 9 eV, the mean ε₂, smoothed by 0.1 eV, has peaks of 7.6 at 2.7 eV and 9.6 at 3.8 eV.", "Light of 589 nm lies above the direct gap, so the index there is the real part of a complex one, which we haven't tested and which can change fast with the wavelength. The mean index rises by 0.8116 from 656 to 486 nm, for an Abbe number of 2.7, which doesn't count, since the crystal absorbs at or near those wavelengths.", "Sunlight (AM1.5G) offers 25.2 mA/cm² above the band gap of 1.61 eV, of which a film 500 nm thick on a mirror, with no reflection at its front, absorbs 16.3. With only the radiative loss of a perfect absorber with that gap, a film's efficiency would be 19.5%."]}, "run_times": {"this_property": ["HSE06 single point with band energies (8 atoms, 75 k-points, bands at 5 k-points): 24 s on 16 vCPUs (Intel Xeon).", "r²SCAN+rVV10 single point with independent-particle optics (8 atoms, 72 k-points, 36-point k-mesh for the optics, 85 bands, k·p interpolation between the k-points): 61 s on 4 vCPUs (Intel Xeon).", "r²SCAN+rVV10 single point with independent-particle optics (8 atoms, 72 k-points, 1 k-point for the optics, 14 empty bands): 31 s on 4 vCPUs (Intel Xeon).", "Together these used 13 vCPU-minutes."]}}